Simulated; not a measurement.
{"material": "monolayer GaSe on CuZn(110)", "family": "contacts to monolayer semiconductors", "design": {"channel": "GaSe", "contact": "CuZn", "face": null}, "system": "monolayer GaSe on CuZn(110)", "channel": "GaSe", "contact": "CuZn", "contact_structure": "B2", "contact_face": "(110)", "method": "One unstrained sheet on a slab of the contact, relaxed in r²SCAN+rVV10 by our DFT code, with 0.1 eV of Gaussian smearing, from a structure that the learned potential PET-MAD had chosen and relaxed. The free sheet's HSE06 band edges, with spin–orbit shifts from r²SCAN in VASP, are placed by the electrostatic potential at the sheet's innermost atoms. The values are the cells' weighted mean.", "check_against_measurements": {"summary": "Against published spectra of 18 monolayers on clean conductors (such as those of Bruix et al.), hole barriers were 0.20 eV off (root mean square, and 0.64 at worst), and the change from one channel to another 0.13 eV off, while three monolayer transistors' electron barriers (Xing et al. and Liu et al.) were 0.16 to 0.63 eV under the calculated ones. The change from one contact to another is much less sure: in those spectra it was 0.23 eV off, no better than predicting no change (0.20), and in devices, mostly of thicker flakes that were calculated as one sheet, it was 0.34 eV off against 0.42, a gain that rests on one laboratory's series, with only 5 of 14 large calculated changes measured at half their size or more. One more measured contact gave no result, as its relaxation didn't settle. A later comparison, with one spectrum each of MoSSe, WSSe, PtTe₂, phosphorene, arsenene and PbI₂ (such as that of Sakano et al.), was worse: their hole barriers were 0.38 eV off (0.73 for phosphorene), and a change of channel 0.41 eV, against 0.73 for predicting none. Beyond those, only the dichalcogenides of Mo and W, PtSe₂, InSe and GaSe were compared. The other properties, the metallic compounds and most of the other contacts weren't.", "properties": {"electron barrier": {"bar": "missed, with an error of 0.23 eV in a change of contact in spectra, against 0.20 for predicting no change, though it met the bar in devices and, over all the spectra, for a change of channel", "least_change_taken_as_resolved": "0.45 eV"}, "hole barrier": {"bar": "missed, with an error of 0.23 eV in a change of contact in spectra, against 0.20 for predicting no change, though it met the bar in devices and, over all the spectra, for a change of channel", "least_change_taken_as_resolved": "0.45 eV"}}, "failed": {"a barrier's change between two contacts, against spectra": "an error in a change of 0.23 eV, against a bar of 0.40 and 0.20 for predicting no change, though it beat that against devices"}}, "limits": "This is an ideal, clean and static contact to an undoped sheet, unlike a metal that is evaporated straight onto one. The free sheet's edges are moved rigidly, which leaves out the contact's screening of the gap and the mixing of their states. Barriers read from transistors can be far lower. Only pure Fe, Co and Ni have spin, and no charge density wave is looked for, though a contact's free top layer can relax into one. The sheet can shift one thin slab's work function by up to about 0.3 eV.", "definitions": "The electron barrier is the sheet's conduction edge less the Fermi level, and the hole barrier the Fermi level less its valence edge. The spacing is between the two facing planes of atoms. The work of separation parts the two without letting either relax.", "free_sheet": {"structure": "GaSe type", "lattice_A": [3.75, 3.75], "ionisation_energy_eV": 6.312, "electron_affinity_eV": 3.324}, "values": {"electron_barrier_eV": 0.948, "hole_barrier_eV": 2.04, "work_function_of_slab_underside_eV": 4.833, "vacuum_level_change_on_adding_sheet_eV": -0.533, "rigid_work_of_separation_J_per_m2": 0.339, "spacing_between_outer_planes_A": 3.169}, "cells": [{"contact_thickness": "5 planes", "contact_strains": [0.0379, -0.0171], "area_A2": 97.44, "weight": 0.5, "values": {"electron_barrier_eV": 0.977, "hole_barrier_eV": 2.011, "work_function_of_slab_underside_eV": 4.835, "vacuum_level_change_on_adding_sheet_eV": -0.509, "rigid_work_of_separation_J_per_m2": 0.328, "spacing_between_outer_planes_A": 3.207}, "largest_force_eV_per_A": 0.011, "structure_from_learned_potential": {"cell_A": [[-1.875, 9.743, 0.0], [-9.376, -3.248, 0.0], [0.0, 0.0, 30.057]], "symbols": ["Ga", "Ga", "Se", "Se", "Ga", "Ga", "Se", "Se", "Ga", "Ga", "Se", "Se", "Ga", "Ga", "Se", "Se", "Ga", "Ga", "Se", "Se", "Ga", "Ga", "Se", "Se", "Ga", "Ga", "Se", "Se", "Ga", "Ga", "Se", "Se", "Zn", "Zn", "Zn", "Zn", "Zn", "Zn", "Zn", "Zn", "Cu", "Cu", "Cu", "Cu", "Cu", "Cu", "Cu", "Cu", "Zn", "Zn", "Zn", "Zn", "Zn", "Zn", "Zn", "Zn", "Cu", "Cu", "Cu", "Cu", "Cu", "Cu", "Cu", "Cu", "Zn", "Zn", "Zn", "Zn", "Zn", "Zn", "Zn", "Zn", "Cu", "Cu", "Cu", "Cu", "Cu", "Cu", "Cu", "Cu", "Zn", "Zn", "Zn", "Zn", "Zn", "Zn", "Zn", "Zn", "Cu", "Cu", "Cu", "Cu", "Cu", "Cu", "Cu", "Cu", "Zn", "Zn", "Zn", "Zn", "Zn", "Zn", "Zn", "Zn", "Cu", "Cu", "Cu", "Cu", "Cu", "Cu", "Cu", "Cu"], "positions_A": [[-18.213, 6.47, 21.899], [-18.216, 6.474, 19.453], [-18.209, 8.644, 23.043], [-18.208, 8.633, 18.246], [-20.098, 9.708, 21.878], [-20.092, 9.705, 19.424], [-20.091, 11.875, 23.046], [-20.107, 11.858, 18.219], [-14.465, 6.464, 21.897], [-14.469, 6.457, 19.452], [-14.474, 8.635, 23.051], [-14.449, 8.613, 18.25], [-16.336, 9.723, 21.86], [-16.325, 9.728, 19.397], [-16.332, 11.884, 23.034], [-16.335, 11.91, 18.201], [-18.219, 12.954, 21.875], [-18.227, 12.948, 19.421], [-18.215, 15.117, 23.056], [-18.222, 15.125, 18.271], [-10.716, 6.464, 21.879], [-10.72, 6.454, 19.423], [-10.716, 8.629, 23.055], [-10.707, 8.641, 18.273], [-12.593, 9.716, 21.893], [-12.59, 9.711, 19.444], [-12.593, 11.882, 23.057], [-12.574, 11.848, 18.209], [-14.456, 12.962, 21.862], [-14.453, 12.965, 19.395], [-14.46, 15.12, 23.049], [-14.484, 15.142, 18.222], [-4.653, -1.638, 15.369], [-8.67, -0.384, 15.369], [0.022, 0.024, 15.282], [-3.984, 1.188, 15.325], [-7.995, 2.426, 15.32], [-3.283, 4.05, 15.286], [-7.242, 5.276, 15.28], [-2.563, 6.901, 15.283], [-6.32, 0.395, 15.35], [-10.335, 1.633, 15.486], [-1.643, 2.034, 15.355], [-5.632, 3.234, 15.34], [-9.596, 4.47, 15.404], [-4.9, 6.078, 15.472], [-7.007, -2.42, 15.339], [-2.306, -0.829, 15.416], [-4.571, 7.51, 13.374], [-6.68, -1.015, 13.374], [-9.258, 5.887, 13.374], [-1.992, 0.609, 13.374], [-5.977, 1.827, 13.374], [-1.289, 3.451, 13.374], [-5.274, 4.669, 13.374], [-9.962, 3.045, 13.374], [-4.336, -0.203, 13.192], [-8.321, 1.015, 13.192], [-9.024, -1.827, 13.192], [-3.633, 2.639, 13.192], [-7.618, 3.857, 13.192], [-2.93, 5.481, 13.192], [-6.914, 6.699, 13.192], [-2.227, 8.322, 13.192], [-2.578, 6.902, 11.151], [-4.688, -1.624, 11.151], [-7.266, 5.278, 11.151], [0.0, 0.0, 11.151], [-3.985, 1.218, 11.151], [-8.672, -0.406, 11.151], [-3.282, 4.06, 11.151], [-7.969, 2.436, 11.151], [-2.344, -0.812, 11.344], [-6.328, 0.406, 11.344], [-7.032, -2.436, 11.344], [-1.641, 2.03, 11.344], [-5.625, 3.248, 11.344], [-10.313, 1.624, 11.344], [-4.922, 6.09, 11.344], [-9.61, 4.466, 11.344], [-9.962, 3.045, 9.274], [-4.571, 7.51, 9.274], [-5.274, 4.669, 9.274], [-9.258, 5.887, 9.274], [-1.992, 0.609, 9.274], [-6.68, -1.015, 9.274], [-1.289, 3.451, 9.274], [-5.977, 1.827, 9.274], [-2.227, 8.322, 9.094], [-4.336, -0.203, 9.094], [-6.914, 6.699, 9.094], [-9.024, -1.827, 9.094], [-3.633, 2.639, 9.094], [-8.321, 1.015, 9.094], [-2.93, 5.481, 9.094], [-7.618, 3.857, 9.094], [-7.969, 2.436, 7.0], [-2.578, 6.902, 7.0], [-3.282, 4.06, 7.0], [-7.266, 5.278, 7.0], [0.0, 0.0, 7.0], [-4.688, -1.624, 7.0], [-8.672, -0.406, 7.0], [-3.985, 1.218, 7.0], [-9.61, 4.466, 7.237], [-2.344, -0.812, 7.237], [-4.922, 6.09, 7.237], [-7.032, -2.436, 7.237], [-1.641, 2.03, 7.237], [-6.328, 0.406, 7.237], [-10.313, 1.624, 7.237], [-5.625, 3.248, 7.237]]}, "structure_after_dft": {"cell_A": [[-1.875, 9.743, 0.0], [-9.376, -3.248, 0.0], [0.0, 0.0, 30.057]], "symbols": ["Ga", "Ga", "Se", "Se", "Ga", "Ga", "Se", "Se", "Ga", "Ga", "Se", "Se", "Ga", "Ga", "Se", "Se", "Ga", "Ga", "Se", "Se", "Ga", "Ga", "Se", "Se", "Ga", "Ga", "Se", "Se", "Ga", "Ga", "Se", "Se", "Zn", "Zn", "Zn", "Zn", "Zn", "Zn", "Zn", "Zn", "Cu", "Cu", "Cu", "Cu", "Cu", "Cu", "Cu", "Cu", "Zn", "Zn", "Zn", "Zn", "Zn", "Zn", "Zn", "Zn", "Cu", "Cu", "Cu", "Cu", "Cu", "Cu", "Cu", "Cu", "Zn", "Zn", "Zn", "Zn", "Zn", "Zn", "Zn", "Zn", "Cu", "Cu", "Cu", "Cu", "Cu", "Cu", "Cu", "Cu", "Zn", "Zn", "Zn", "Zn", "Zn", "Zn", "Zn", "Zn", "Cu", "Cu", "Cu", "Cu", "Cu", "Cu", "Cu", "Cu", "Zn", "Zn", "Zn", "Zn", "Zn", "Zn", "Zn", "Zn", "Cu", "Cu", "Cu", "Cu", "Cu", "Cu", "Cu", "Cu"], "positions_A": [[-18.241, 6.428, 21.999], [-18.243, 6.431, 19.565], [-18.244, 8.594, 23.154], [-18.249, 8.596, 18.394], [-20.128, 9.67, 22.0], [-20.128, 9.668, 19.568], [-20.124, 11.837, 23.157], [-20.122, 11.829, 18.389], [-14.498, 6.422, 22.004], [-14.495, 6.419, 19.573], [-14.5, 8.591, 23.155], [-14.495, 8.582, 18.4], [-16.372, 9.679, 21.99], [-16.369, 9.685, 19.554], [-16.366, 11.841, 23.155], [-16.367, 11.852, 18.378], [-18.247, 12.918, 22.001], [-18.246, 12.912, 19.568], [-18.247, 15.082, 23.162], [-18.244, 15.078, 18.399], [-10.743, 6.427, 21.993], [-10.745, 6.422, 19.557], [-10.744, 8.592, 23.152], [-10.743, 8.601, 18.399], [-12.624, 9.674, 22.0], [-12.622, 9.678, 19.567], [-12.624, 11.837, 23.164], [-12.616, 11.83, 18.376], [-14.491, 12.921, 21.991], [-14.489, 12.922, 19.554], [-14.491, 15.086, 23.154], [-14.501, 15.092, 18.386], [-4.686, -1.62, 15.268], [-8.676, -0.407, 15.257], [0.004, 0.004, 15.209], [-3.99, 1.219, 15.234], [-7.975, 2.435, 15.241], [-3.286, 4.055, 15.209], [-7.268, 5.277, 15.219], [-2.581, 6.904, 15.212], [-6.332, 0.405, 15.116], [-10.32, 1.627, 15.169], [-1.644, 2.028, 15.119], [-5.631, 3.246, 15.115], [-9.613, 4.467, 15.137], [-4.924, 6.088, 15.161], [-7.028, -2.431, 15.114], [-2.342, -0.812, 15.142], [-4.571, 7.51, 13.138], [-6.68, -1.015, 13.138], [-9.258, 5.887, 13.138], [-1.992, 0.609, 13.138], [-5.977, 1.827, 13.138], [-1.289, 3.451, 13.138], [-5.274, 4.669, 13.138], [-9.962, 3.045, 13.138], [-4.336, -0.203, 13.126], [-8.321, 1.015, 13.126], [-9.024, -1.827, 13.126], [-3.633, 2.639, 13.126], [-7.618, 3.857, 13.126], [-2.93, 5.481, 13.126], [-6.914, 6.699, 13.126], [-2.227, 8.322, 13.126], [-2.578, 6.902, 11.072], [-4.688, -1.624, 11.072], [-7.266, 5.278, 11.072], [0.0, 0.0, 11.072], [-3.985, 1.218, 11.072], [-8.672, -0.406, 11.072], [-3.282, 4.06, 11.072], [-7.969, 2.436, 11.072], [-2.344, -0.812, 11.111], [-6.328, 0.406, 11.111], [-7.032, -2.436, 11.111], [-1.641, 2.03, 11.111], [-5.625, 3.248, 11.111], [-10.313, 1.624, 11.111], [-4.922, 6.09, 11.111], [-9.61, 4.466, 11.111], [-9.962, 3.045, 9.075], [-4.571, 7.51, 9.075], [-5.274, 4.669, 9.075], [-9.258, 5.887, 9.075], [-1.992, 0.609, 9.075], [-6.68, -1.015, 9.075], [-1.289, 3.451, 9.075], [-5.977, 1.827, 9.075], [-2.227, 8.322, 9.014], [-4.336, -0.203, 9.014], [-6.914, 6.699, 9.014], [-9.024, -1.827, 9.014], [-3.633, 2.639, 9.014], [-8.321, 1.015, 9.014], [-2.93, 5.481, 9.014], [-7.618, 3.857, 9.014], [-7.969, 2.436, 6.904], [-2.578, 6.902, 6.904], [-3.282, 4.06, 6.904], [-7.266, 5.278, 6.904], [0.0, 0.0, 6.904], [-4.688, -1.624, 6.904], [-8.672, -0.406, 6.904], [-3.985, 1.218, 6.904], [-9.61, 4.466, 7.08], [-2.344, -0.812, 7.08], [-4.922, 6.09, 7.08], [-7.032, -2.436, 7.08], [-1.641, 2.03, 7.08], [-6.328, 0.406, 7.08], [-10.313, 1.624, 7.08], [-5.625, 3.248, 7.08]]}}, {"contact_thickness": "6 planes", "contact_strains": [0.0379, -0.0171], "area_A2": 97.44, "weight": 0.5, "values": {"electron_barrier_eV": 0.919, "hole_barrier_eV": 2.069, "work_function_of_slab_underside_eV": 4.83, "vacuum_level_change_on_adding_sheet_eV": -0.557, "rigid_work_of_separation_J_per_m2": 0.35, "spacing_between_outer_planes_A": 3.13}, "largest_force_eV_per_A": 0.003, "structure_from_learned_potential": {"cell_A": [[-1.875, 9.743, 0.0], [-9.376, -3.248, 0.0], [0.0, 0.0, 32.09]], "symbols": ["Ga", "Ga", "Se", "Se", "Ga", "Ga", "Se", "Se", "Ga", "Ga", "Se", "Se", "Ga", "Ga", "Se", "Se", "Ga", "Ga", "Se", "Se", "Ga", "Ga", "Se", "Se", "Ga", "Ga", "Se", "Se", "Ga", "Ga", "Se", "Se", "Zn", "Zn", "Zn", "Zn", "Zn", "Zn", "Zn", "Zn", "Cu", "Cu", "Cu", "Cu", "Cu", "Cu", "Cu", "Cu", "Zn", "Zn", "Zn", "Zn", "Zn", "Zn", "Zn", "Zn", "Cu", "Cu", "Cu", "Cu", "Cu", "Cu", "Cu", "Cu", "Zn", "Zn", "Zn", "Zn", "Zn", "Zn", "Zn", "Zn", "Cu", "Cu", "Cu", "Cu", "Cu", "Cu", "Cu", "Cu", "Zn", "Zn", "Zn", "Zn", "Zn", "Zn", "Zn", "Zn", "Cu", "Cu", "Cu", "Cu", "Cu", "Cu", "Cu", "Cu", "Zn", "Zn", "Zn", "Zn", "Zn", "Zn", "Zn", "Zn", "Cu", "Cu", "Cu", "Cu", "Cu", "Cu", "Cu", "Cu", "Zn", "Zn", "Zn", "Zn", "Zn", "Zn", "Zn", "Zn", "Cu", "Cu", "Cu", "Cu", "Cu", "Cu", "Cu", "Cu"], "positions_A": [[-15.41, 3.531, 23.93], [-15.409, 3.52, 21.487], [-15.418, 5.701, 25.087], [-15.409, 5.678, 20.292], [-17.285, 6.787, 23.904], [-17.279, 6.796, 21.446], [-17.281, 8.952, 25.07], [-17.276, 8.963, 20.244], [-11.659, 3.535, 23.908], [-11.656, 3.52, 21.451], [-11.662, 5.698, 25.084], [-11.649, 5.713, 20.296], [-13.541, 6.783, 23.922], [-13.536, 6.785, 21.471], [-13.542, 8.948, 25.09], [-13.52, 8.926, 20.244], [-15.404, 10.029, 23.896], [-15.398, 10.032, 21.434], [-15.403, 12.19, 25.079], [-15.42, 12.21, 20.255], [-7.915, 3.528, 23.908], [-7.911, 3.515, 21.455], [-7.911, 5.69, 25.089], [-7.906, 5.691, 20.298], [-9.782, 6.785, 23.929], [-9.782, 6.786, 21.482], [-9.784, 8.956, 25.081], [-9.789, 8.951, 20.292], [-11.67, 10.025, 23.916], [-11.672, 10.028, 21.465], [-11.663, 12.194, 25.08], [-11.665, 12.174, 20.25], [-4.694, -1.636, 17.434], [-8.689, -0.412, 17.433], [0.001, 0.012, 17.441], [-3.996, 1.208, 17.377], [-7.968, 2.434, 17.372], [-3.278, 4.061, 17.364], [-7.258, 5.275, 17.453], [-2.574, 6.913, 17.368], [-6.34, 0.395, 17.242], [-10.316, 1.619, 17.332], [-1.658, 2.034, 17.368], [-5.622, 3.258, 17.347], [-9.604, 4.478, 17.247], [-4.916, 6.081, 17.341], [-7.031, -2.437, 17.258], [-2.346, -0.812, 17.252], [-4.571, 7.51, 15.268], [-6.68, -1.015, 15.268], [-9.258, 5.887, 15.268], [-1.992, 0.609, 15.268], [-5.977, 1.827, 15.268], [-1.289, 3.451, 15.268], [-5.274, 4.669, 15.268], [-9.962, 3.045, 15.268], [-4.336, -0.203, 15.325], [-8.321, 1.015, 15.325], [-9.024, -1.827, 15.325], [-3.633, 2.639, 15.325], [-7.618, 3.857, 15.325], [-2.93, 5.481, 15.325], [-6.914, 6.699, 15.325], [-2.227, 8.322, 15.325], [-2.578, 6.902, 13.278], [-4.688, -1.624, 13.278], [-7.266, 5.278, 13.278], [0.0, 0.0, 13.278], [-3.985, 1.218, 13.278], [-8.672, -0.406, 13.278], [-3.282, 4.06, 13.278], [-7.969, 2.436, 13.278], [-2.344, -0.812, 13.218], [-6.328, 0.406, 13.218], [-7.032, -2.436, 13.218], [-1.641, 2.03, 13.218], [-5.625, 3.248, 13.218], [-10.313, 1.624, 13.218], [-4.922, 6.09, 13.218], [-9.61, 4.466, 13.218], [-9.962, 3.045, 11.166], [-4.571, 7.51, 11.166], [-5.274, 4.669, 11.166], [-9.258, 5.887, 11.166], [-1.992, 0.609, 11.166], [-6.68, -1.015, 11.166], [-1.289, 3.451, 11.166], [-5.977, 1.827, 11.166], [-2.227, 8.322, 11.239], [-4.336, -0.203, 11.239], [-6.914, 6.699, 11.239], [-9.024, -1.827, 11.239], [-3.633, 2.639, 11.239], [-8.321, 1.015, 11.239], [-2.93, 5.481, 11.239], [-7.618, 3.857, 11.239], [-7.969, 2.436, 9.187], [-2.578, 6.902, 9.187], [-3.282, 4.06, 9.187], [-7.266, 5.278, 9.187], [0.0, 0.0, 9.187], [-4.688, -1.624, 9.187], [-8.672, -0.406, 9.187], [-3.985, 1.218, 9.187], [-9.61, 4.466, 9.111], [-2.344, -0.812, 9.111], [-4.922, 6.09, 9.111], [-7.032, -2.436, 9.111], [-1.641, 2.03, 9.111], [-6.328, 0.406, 9.111], [-10.313, 1.624, 9.111], [-5.625, 3.248, 9.111], [-5.977, 1.827, 7.0], [-9.962, 3.045, 7.0], [-1.289, 3.451, 7.0], [-5.274, 4.669, 7.0], [-9.258, 5.887, 7.0], [-4.571, 7.51, 7.0], [-6.68, -1.015, 7.0], [-1.992, 0.609, 7.0], [-7.618, 3.857, 7.161], [-2.227, 8.322, 7.161], [-2.93, 5.481, 7.161], [-6.914, 6.699, 7.161], [-9.024, -1.827, 7.161], [-4.336, -0.203, 7.161], [-8.321, 1.015, 7.161], [-3.633, 2.639, 7.161]]}, "structure_after_dft": {"cell_A": [[-1.875, 9.743, 0.0], [-9.376, -3.248, 0.0], [0.0, 0.0, 32.09]], "symbols": ["Ga", "Ga", "Se", "Se", "Ga", "Ga", "Se", "Se", "Ga", "Ga", "Se", "Se", "Ga", "Ga", "Se", "Se", "Ga", "Ga", "Se", "Se", "Ga", "Ga", "Se", "Se", "Ga", "Ga", "Se", "Se", "Ga", "Ga", "Se", "Se", "Zn", "Zn", "Zn", "Zn", "Zn", "Zn", "Zn", "Zn", "Cu", "Cu", "Cu", "Cu", "Cu", "Cu", "Cu", "Cu", "Zn", "Zn", "Zn", "Zn", "Zn", "Zn", "Zn", "Zn", "Cu", "Cu", "Cu", "Cu", "Cu", "Cu", "Cu", "Cu", "Zn", "Zn", "Zn", "Zn", "Zn", "Zn", "Zn", "Zn", "Cu", "Cu", "Cu", "Cu", "Cu", "Cu", "Cu", "Cu", "Zn", "Zn", "Zn", "Zn", "Zn", "Zn", "Zn", "Zn", "Cu", "Cu", "Cu", "Cu", "Cu", "Cu", "Cu", "Cu", "Zn", "Zn", "Zn", "Zn", "Zn", "Zn", "Zn", "Zn", "Cu", "Cu", "Cu", "Cu", "Cu", "Cu", "Cu", "Cu", "Zn", "Zn", "Zn", "Zn", "Zn", "Zn", "Zn", "Zn", "Cu", "Cu", "Cu", "Cu", "Cu", "Cu", "Cu", "Cu"], "positions_A": [[-15.428, 3.504, 24.028], [-15.427, 3.5, 21.596], [-15.433, 5.675, 25.175], [-15.431, 5.661, 20.418], [-17.304, 6.763, 24.01], [-17.303, 6.772, 21.572], [-17.299, 8.927, 25.169], [-17.298, 8.936, 20.389], [-11.675, 3.51, 24.01], [-11.677, 3.504, 21.571], [-11.676, 5.676, 25.167], [-11.675, 5.687, 20.414], [-13.558, 6.758, 24.018], [-13.555, 6.764, 21.583], [-13.558, 8.92, 25.181], [-13.544, 8.916, 20.39], [-15.422, 10.008, 24.007], [-15.421, 10.011, 21.567], [-15.421, 12.169, 25.176], [-15.436, 12.182, 20.393], [-7.931, 3.504, 24.014], [-7.93, 3.498, 21.578], [-7.93, 5.668, 25.18], [-7.923, 5.667, 20.413], [-9.795, 6.761, 24.018], [-9.799, 6.764, 21.581], [-9.8, 8.927, 25.174], [-9.808, 8.932, 20.41], [-11.684, 10.002, 24.022], [-11.686, 10.004, 21.588], [-11.68, 12.169, 25.178], [-11.682, 12.157, 20.393], [-4.692, -1.623, 17.356], [-8.679, -0.409, 17.366], [-0.003, 0.003, 17.358], [-3.994, 1.217, 17.311], [-7.974, 2.436, 17.318], [-3.284, 4.061, 17.319], [-7.266, 5.282, 17.374], [-2.576, 6.904, 17.308], [-6.336, 0.401, 17.178], [-10.317, 1.622, 17.224], [-1.648, 2.033, 17.238], [-5.63, 3.252, 17.226], [-9.61, 4.475, 17.181], [-4.922, 6.088, 17.229], [-7.034, -2.435, 17.184], [-2.347, -0.812, 17.182], [-4.571, 7.51, 15.2], [-6.68, -1.015, 15.2], [-9.258, 5.887, 15.2], [-1.992, 0.609, 15.2], [-5.977, 1.827, 15.2], [-1.289, 3.451, 15.2], [-5.274, 4.669, 15.2], [-9.962, 3.045, 15.2], [-4.336, -0.203, 15.264], [-8.321, 1.015, 15.264], [-9.024, -1.827, 15.264], [-3.633, 2.639, 15.264], [-7.618, 3.857, 15.264], [-2.93, 5.481, 15.264], [-6.914, 6.699, 15.264], [-2.227, 8.322, 15.264], [-2.578, 6.902, 13.223], [-4.688, -1.624, 13.223], [-7.266, 5.278, 13.223], [0.0, 0.0, 13.223], [-3.985, 1.218, 13.223], [-8.672, -0.406, 13.223], [-3.282, 4.06, 13.223], [-7.969, 2.436, 13.223], [-2.344, -0.812, 13.16], [-6.328, 0.406, 13.16], [-7.032, -2.436, 13.16], [-1.641, 2.03, 13.16], [-5.625, 3.248, 13.16], [-10.313, 1.624, 13.16], [-4.922, 6.09, 13.16], [-9.61, 4.466, 13.16], [-9.962, 3.045, 11.119], [-4.571, 7.51, 11.119], [-5.274, 4.669, 11.119], [-9.258, 5.887, 11.119], [-1.992, 0.609, 11.119], [-6.68, -1.015, 11.119], [-1.289, 3.451, 11.119], [-5.977, 1.827, 11.119], [-2.227, 8.322, 11.193], [-4.336, -0.203, 11.193], [-6.914, 6.699, 11.193], [-9.024, -1.827, 11.193], [-3.633, 2.639, 11.193], [-8.321, 1.015, 11.193], [-2.93, 5.481, 11.193], [-7.618, 3.857, 11.193], [-7.969, 2.436, 9.154], [-2.578, 6.902, 9.154], [-3.282, 4.06, 9.154], [-7.266, 5.278, 9.154], [0.0, 0.0, 9.154], [-4.688, -1.624, 9.154], [-8.672, -0.406, 9.154], [-3.985, 1.218, 9.154], [-9.61, 4.466, 9.065], [-2.344, -0.812, 9.065], [-4.922, 6.09, 9.065], [-7.032, -2.436, 9.065], [-1.641, 2.03, 9.065], [-6.328, 0.406, 9.065], [-10.313, 1.624, 9.065], [-5.625, 3.248, 9.065], [-5.977, 1.827, 6.972], [-9.962, 3.045, 6.972], [-1.289, 3.451, 6.972], [-5.274, 4.669, 6.972], [-9.258, 5.887, 6.972], [-4.571, 7.51, 6.972], [-6.68, -1.015, 6.972], [-1.992, 0.609, 6.972], [-7.618, 3.857, 7.155], [-2.227, 8.322, 7.155], [-2.93, 5.481, 7.155], [-6.914, 6.699, 7.155], [-9.024, -1.827, 7.155], [-4.336, -0.203, 7.155], [-8.321, 1.015, 7.155], [-3.633, 2.639, 7.155]]}}], "run_times": ["starting structure from the learned potential PET-MAD, 2 runs (112 to 128 atoms): 95 to 177 s each on 16 vCPUs (AMD EPYC).", "r²SCAN+rVV10 relaxation in our DFT code, 2 runs (112 to 128 atoms): 788 to 2,450 s each on 60 vCPUs (AMD EPYC, Intel Xeon).", "r²SCAN+rVV10 single point in our DFT code, 2 runs (112 to 128 atoms): 300 to 412 s each on 60 vCPUs (Intel Xeon).", "r²SCAN+rVV10 single points on the whole and its two parts in our DFT code, 2 runs (112 to 128 atoms): 211 to 347 s each on 60 vCPUs (AMD EPYC, Intel Xeon)."]}